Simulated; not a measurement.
{"formula": "GdCu", "space_group": "Pm-3m", "property": "relaxed structure and formation energy", "method": {"name": "r²SCAN", "program": "dft", "known_error": "On alloys and other crystals with few anions or none in our tests, it missed measured formation enthalpies by 0.05 eV per atom and volumes by 1.5% on average. Its competing phases and elements may have used one too. Put on one zero, their energies agreed within 0.13 meV per atom in nine of ten, but about one magnetic run in fifty ended in another state."}, "notes": ["A learned potential took the relaxation's first steps, and DFT finished it. No distortion of lower symmetry was looked for, except any that an order of spins or orbitals brings, so the crystal may be unstable against one.", "The hull is built from a list of measured and predicted phases of these elements, in the same method. Most of those were relaxed by a learned potential and then loosely by DFT, which in a few left the potential's cell as it was.", "In our tests the cohesive energies of 22 transition metals missed by 0.4 eV per atom on average, and a compound carries its elements' errors in proportion.", "The states at the Fermi level are averaged over about 0.1 eV.", "The formation energy is relative to ferromagnetic hcp Gd and fcc Cu.", "A real form can lie above another if it is made at high pressure or temperature. DFT can also misrank two forms, as r²SCAN puts rutile above anatase, and hcp Co above bcc.", "r²SCAN can choose the wrong magnetic order in a metal."], "caution": "Some of these results are doubtful; see the notes after them.", "values": {"formation_energy_eV_per_atom": -0.165, "energy_above_hull_meV_per_atom": 22, "cohesive_energy_eV_per_atom": 4.12, "band_gap_eV": 0.0, "states_at_fermi_level_per_eV_per_atom": 0.51, "unenhanced_sommerfeld_coefficient_mJ_per_K2_per_mol_of_atoms": 1.2, "density_g_per_cm3": 8.63, "volume_Å3_per_atom": 21.25, "magnetic_order": "antiferromagnetic", "kind_of_order_is_decided_in_this_method": true, "net_moment_μB_per_formula_unit": 0.0, "dimensions_of_bonding": 3, "is_polar": false, "nearest_neighbours_Å": {"Gd–Cu": 3.02}, "neighbours": {"Gd": "8 Cu at 3.02 Å and 6 Gd at 3.49 Å", "Cu": "8 Gd at 3.02 Å and 6 Cu at 3.49 Å"}, "lowest_mixture_of_other_formulas": [{"formula": "Gd3Cu5", "space_group": "Cmcm", "share_of_atoms": 0.8, "formation_energy_eV_per_atom": -0.192, "structure_is_by_analogy": true}, {"formula": "Gd", "share_of_atoms": 0.2}], "energy_above_that_mixture_meV_per_atom": -12}, "measured": ["Measured at an unlisted temperature: a = 3.502 Å (Gschneidner, Acta Crystallographica 18, 1082, 1965; COD 2310294). The relaxed volume is 1.0% smaller.", "The measured magnetic order is antiferromagnetic, in a C-type pattern, by neutron diffraction, at low temperature (quoted by Kashid et al., arXiv:2005.13901, 2020).", "The measured Néel temperature is 150 K (quoted by Kashid et al., arXiv:2005.13901, 2020).", "The measured melting point is 1103 K, from an assessed phase diagram (assessed by the Alloy Phase Diagram Program).", "A real order can be non-collinear, or repeat over a longer distance than any of the few arrangements that are calculated.", "Measured: volume 21.47 Å³/atom (diffraction)."], "structure": {"cell": {"a": 3.49}, "sites": [["Gd", "1a", 0, 0, 0], ["Cu", "1b", 0.5, 0.5, 0.5]], "relaxed_in": "r²SCAN", "before_relaxation": {"source": "a measured one from the Crystallography Open Database", "space_group": "Pm-3m", "cell": {"a": 3.502}, "sites": [["Gd", "1a", 0, 0, 0], ["Cu", "1b", 0.5, 0.5, 0.5]]}}, "notes_on_the_results": {"notes": ["The crystal lies 22 meV per atom above another structure of this formula, one from our own calculations in space group Cmcm. That structure has a formation energy of −0.187 eV per atom and 22.0 Å³ per atom, and is listed with 4 atoms in its primitive cell. On its own mesh of k-points, that structure's gap is zero in r²SCAN.", "The relaxed crystal is itself among the listed phases, one from the Materials Project, and the Materials Project or the COD lists a sample in its space group.", "In its magnetic order, a distortion strains the crystal by up to 0.3%, which is averaged out in the structure that is given."]}, "run_times": {"relaxation_and_ground_state": ["r²SCAN single point, 6 runs (spin-polarised): from 6 s (2 atoms, 256 k-points) to 15 s (4 atoms, 1,024 k-points, light settings) on 4 vCPUs (AMD EPYC), summing to 63 s.", "r²SCAN relaxation, 2 runs (2 atoms, spin-polarised): 12 s (2,000 k-points, 3 steps) and 18 s (5,324 k-points, 4 steps) on 4 vCPUs (AMD EPYC).", "r²SCAN relaxation (4 atoms, 2,560 k-points, spin-polarised, 5 steps): 23 s on 16 vCPUs (AMD EPYC).", "r²SCAN single point with band energies (4 atoms, 2,560 k-points, bands at 249 k-points, spin-polarised): 18 s on 16 vCPUs (AMD EPYC).", "Together these used 17 vCPU-minutes."]}}